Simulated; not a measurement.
{"formula": "Ag6TeS2", "space_group": "C2/m", "property": "band gap", "method": {"name": "HSE06, without phonons or spin–orbit coupling, but for the values that name the coupling", "program": "dft", "known_error": "In our tests on 80 compounds of Cu or Ag, HSE06 missed the measured gap by 0.35 eV on average, and was usually too narrow."}, "notes": ["The change that spin–orbit coupling makes to the gap is from HSE06 made self-consistent with it.", "Coordinates of k are in the reciprocal axes of the conventional cell.", "The remaining notes are on the crystal's structure and ground state.", "r²SCAN+rVV10 puts Cu's and Ag's filled d levels too high, so such a compound's gap is typically 0.6 to 1.1 eV too narrow, and can close."], "caution": "The crystal's structure or ground state is in some doubt; see the notes after the results.", "values": {"band_gap_eV": 0.47, "gap_type": "indirect", "valence_top_at": "zone-boundary point k = (1, 0, 0)", "conduction_bottom_at": "Γ", "least_direct_gap_eV": 0.8, "least_direct_gap_at": "Γ", "band_gap_with_spin_orbit_eV": 0.46, "least_direct_gap_with_spin_orbit_eV": 0.77}, "structure": {"cell": {"a": 13.109, "b": 4.319, "c": 8.435, "beta": 114.26}, "sites": [["Ag", "4i", 0.0557, 0, 0.3444], ["Ag", "4i", 0.2951, 0, 0.4282], ["Ag", "4i", 0.356, 0, 0.8289], ["Te", "2a", 0, 0, 0], ["S", "4i", 0.1495, 0, 0.6639]], "relaxed_in": "r²SCAN+rVV10", "starting_structure": "a calculated one from the Alexandria database"}, "ground_state": {"method": "r²SCAN+rVV10", "program": "dft", "energy_above_hull_meV_per_atom": 125, "band_gap_eV": 0.0, "band_gap_with_spin_orbit_eV": 0.0, "magnetic_order": "none"}, "notes_on_the_results": {"notes": ["The remaining notes are on the crystal's structure and ground state.", "Another structure of this formula, one from Alexandria in space group C2/c, lies 94 meV per atom below the crystal."]}, "run_times": {"this_property": ["HSE06 single point, 4 runs (9 atoms): from 13 s (48 k-points) to 32 s (80 k-points) on 16 vCPUs (AMD EPYC), summing to 86 s.", "HSE06 single point with band energies, 9 runs (9 atoms): from 14 s (48 k-points, bands at 2 k-points) to 38 s (80 k-points, bands at 10 k-points) on 16 vCPUs (AMD EPYC), summing to 4.0 min.", "HSE06+SOC single point (9 atoms, 48 k-points): 1.8 min on 16 vCPUs (AMD EPYC).", "HSE06+SOC single point with band energies (9 atoms, 48 k-points, bands at 5 k-points): 92 s on 32 vCPUs (AMD EPYC).", "Together these used 2.7 vCPU-hours."]}}